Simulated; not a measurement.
{"formula": "MgZnSnF6", "space_group": "P312", "property": "orbital make-up of the electronic states", "method": {"name": "r²SCAN, with Löwdin's projections of the states", "program": "our DFT code", "known_error": "In our tests on 61 crystals, our DFT code and VASP agreed within 0.05 eV on a centre and 1 point on a share nine times in ten, but another choice of orbitals often changes a share by 10 to 60% of itself, and typically moves a centre by 0.1 eV, or by 0.3 for an early metal's d and 0.7 for a metal's p."}, "notes": ["Our DFT code projects the states on free atoms' orbitals, made orthogonal by Löwdin's method, and our own script averages over energy, so counts and shares are approximate.", "A shell's centre is the mean energy of the middle 80% of its filled states, over all its element's atoms, and its marks are the means around their 10% and 90% points. Its count includes its share of the bonds, so a formally empty shell has one too.", "What a shell has below the lowest energy that is counted, as in the 2s bands of N, O and F, is left out, so its count can be short.", "In our tests against measurement (in arXiv:1505.05245 and arXiv:2007.11150), r²SCAN put the d states of Zn and Cd 1.6 to 3.2 eV too high.", "Energies are from the valence-band top, and states are counted down to −12 eV, or −17 for Zn 3d and Sn 5s. A shell may have gaps between its marks, so its centre is a mean and needn't be a level. Weight in a distant band can pull a mark far out, and the centre too.", "The shares of the highest filled and the lowest empty state are means over any states that are degenerate with them. Those within 0.3 eV can differ, since a flatter band nearby can outweigh that state.", "The rest of the states lies in shells that aren't named, such as most elements' outer s, or in no orbital, as between the atoms. Most metals' empty p shells aren't projected on, so their neighbours' counts and shares take in part of that weight.", "These states are calculated without spin–orbit coupling, which would split Sn 5p.", "The remaining notes are on the crystal's structure and ground state.", "The gap of a halide in r²SCAN is typically 25 to 35% too narrow, by our tests."], "structure": {"cell": {"a": 5.294, "c": 5.104}, "sites": [["Mg", "1a", 0, 0, 0], ["Zn", "1c", "1/3", "2/3", 0], ["Sn", "1f", "2/3", "1/3", 0.5], ["F", "6l", 0.0284, 0.3273, 0.2137]], "relaxed_in": "r²SCAN", "starting_structure": "a calculated one from the Alexandria database"}, "values": {"filled_shells": {"Zn 3d": {"electrons_per_atom": 10.0, "centre_eV": -4.43, "lower_mark_eV": -5.9, "upper_mark_eV": -2.3}, "Sn 5s": {"electrons_per_atom": 1.9, "centre_eV": -3.15, "lower_mark_eV": -7.0, "upper_mark_eV": -0.3}, "Sn 5p": {"electrons_per_atom": 0.6, "centre_eV": -4.78, "lower_mark_eV": -6.0, "upper_mark_eV": -3.2}, "F 2p": {"electrons_per_atom": 5.7, "centre_eV": -4.18, "lower_mark_eV": -6.0, "upper_mark_eV": -2.7}}, "shares_within_0.3_eV_of_the_valence_band_top_percent": {"Sn 5s": 48, "F 2p": 46, "Zn 3d": 3, "the rest": 2}, "shares_within_0.3_eV_of_the_conduction_band_bottom_percent": {"Sn 5p": 56, "F 2p": 8, "the rest": 35}, "shares_of_the_highest_filled_state_percent": {"F 2p": 48, "Sn 5s": 48, "Zn 3d": 3, "the rest": 1}, "shares_of_the_lowest_empty_state_percent": {"Sn 5p": 56, "F 2p": 7, "the rest": 37}}, "ground_state": {"method": "r²SCAN", "program": "our DFT code", "energy_above_hull_meV_per_atom": 57, "magnetic_order": "none"}, "run_times": {"this_property": ["Our DFT code, r²SCAN single point with density of states (9 atoms, 180 k-points, 1,584-point k-mesh for the density of states): 10 s on 16 vCPUs (AMD EPYC)."]}}